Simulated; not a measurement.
{"formula": "K3PuNb2O9", "space_group": "P-3m1", "property": "magnetic ground state among collinear orders", "method": {"name": "r²SCAN+U (U = 1 eV on Pu)", "program": "dft", "known_error": "Our tests don't give its error for the magnetic order of a compound of Np or Pu, and it can choose the wrong order, or give one to a crystal that really has none."}, "notes": ["The moments are spins alone, and a site's is that within a sphere whose radius is about 0.4 of its atom's shortest bond.", "The values with spin–orbit coupling rest on a further run, with no atom moved and the spins started along c. All the others leave it out. A small change in an actinide's spin doesn't show that the coupling matters little.", "The moments on plutonium are the spins alone, without the orbital moment, which opposes the spin and is usually as large or larger. The real moments on plutonium, and their order, may be quite different, or they may vanish.", "The nearest spins form triangles, whose three spins can't all be opposed. So a non-collinear order, which this search leaves out, may be lower."], "caution": "Some of these results are doubtful; see the notes after them.", "structure": {"cell": {"a": 5.772, "c": 7.087}, "sites": [["K", "1a", 0, 0, 0], ["K", "2d", "1/3", "2/3", 0.3311], ["Pu", "1b", 0, 0, 0.5], ["Nb", "2d", "1/3", "2/3", 0.8412], ["O", "3e", 0.5, 0, 0], ["O", "6i", 0.1727, 0.8273, 0.6764]], "relaxed_in": "r²SCAN+U (U = 1 eV on Pu)", "starting_structure": "a calculated one from the Alexandria database"}, "values": {"magnetic_order": "antiferromagnetic", "kind_of_order_is_decided_in_this_method": true, "net_moment_μB_per_formula_unit": 0.0, "site_moments_μB": {"Pu": [2.71, -2.71]}, "with_spin_orbit": {"sizes_of_spin_moments_μB": {"Pu": 2.53}}, "without_it_on_the_same_k_points": {"sizes_of_spin_moments_μB": {"Pu": 2.71}}, "list_of_orders": [{"order": "the ground state's order (spins opposed in 2/3 of the Pu–Pu pairs at 5.77 Å and none at 7.09 Å)", "energy_meV_per_magnetic_atom": -2.3}, {"order": "spins opposed in 2/3 of the Pu–Pu pairs at 5.77 Å and all at 7.09 Å", "energy_meV_per_magnetic_atom": -1.8}, {"order": "spins opposed in none of the Pu–Pu pairs at 5.77 Å and all at 7.09 Å", "energy_meV_per_magnetic_atom": -0.6}, {"order": "parallel spins", "energy_meV_per_magnetic_atom": 0}]}, "ground_state": {"method": "r²SCAN+U", "program": "dft", "energy_above_hull_meV_per_atom": 31}, "notes_on_the_results": {"notes": ["By their coarse meshes of k-points, the list's energies can be several meV off.", "Spins are opposed in 2/3 of the Pu–Pu pairs at 5.77 Å and in none at 7.09 Å. The spins form alternating (100) layers, 5.0 Å apart.", "This is the lowest state found from five collinear starts. The list's distances and energies, per Pu, are from rougher runs with fewer k-points, on the structure relaxed from parallel spins. With the full k-points, and relaxed only where that promised a gain, this state lies 1.9 meV per Pu below parallel spins. Relaxing this order promised next to no gain, so its structure is the one to which the parallel start relaxed. The list leaves out the state without moments, which lies at +2241.", "The electrons with a U may settle in several states, and this is the lowest that a search found in this cell. A run that starts from free atoms' orbitals, with high parallel spins, ends instead in a metal. That lies 31 meV per atom above the lowest state that a search of the orbitals finds, with both on a starting guess that a learned potential had relaxed and DFT hadn't."]}}